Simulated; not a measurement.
{"series": "Ions by the loss of O from Pt(O)X2, in the gas", "what_changes": "the ligand X", "about": "These values are gathered from the members' own records, and the series may have further members that aren't given here. A pair of members is compared in the methods that have both. The methods disagree on it if two put it in opposite orders, each by more than any stated margin, and it's otherwise too close to tell if one is within that margin. Signs are counted likewise. A percentage is null where the mean size is within the margin. Agreement between methods doesn't show that they're right.", "quantities": [{"quantity": "the threshold at 0 K of dissociative attachment, with the electron on what is lost, in eV", "methods_and_checks": ["A threshold is the least energy that an electron has to bring for the parts at rest, with no barrier or resonance calculated, and a negative one means that the step gives out energy. Single points in PySCF, in a triple-zeta basis with diffuse functions (quadruple zeta for CCSD(T)), on ωB97X-D3(BJ) structures, with a shared spin–orbit shift and, unless the value is vertical, zero-point energy. A member may never have been made. Each ion has the lowest form that any start reached. Other isomers weren't searched for, and may lie lower. Thresholds of attachment aren't checked against measurements."], "members": [{"member": "e⁻ + PtOF2 → PtF2 + O⁻ (X = F)", "ωB97M-V": 0.79, "PBE0-D3(BJ)": 1.11, "r²SCAN-D4": 1.39, "B2GP-PLYP-D3(BJ)": 1.08, "CCSD(T)": 1.03}, {"member": "e⁻ + PtOCl2 → PtCl2 + O⁻ (X = Cl)", "note": "The methods disagree on the spin of PtOCl2: the singlet is lower in B2GP-PLYP-D3(BJ), by up to 0.18 eV. The relaxed PtOCl2 is taken as the triplet in every method.", "ωB97M-V": 0.87, "PBE0-D3(BJ)": 1.16, "r²SCAN-D4": 1.45, "B2GP-PLYP-D3(BJ)": 1.21, "CCSD(T)": 1.1}, {"member": "e⁻ + PtOBr2 → PtBr2 + O⁻ (X = Br)", "note": "The methods disagree on the spin of PtOBr2: the singlet is lower in B2GP-PLYP-D3(BJ), by up to 0.18 eV. The relaxed PtOBr2 is taken as the triplet in every method.", "ωB97M-V": 0.92, "PBE0-D3(BJ)": 1.19, "r²SCAN-D4": 1.5, "B2GP-PLYP-D3(BJ)": 1.27, "CCSD(T)": 1.13}, {"member": "e⁻ + PtO(OH)2 → Pt(OH)2 + O⁻ (X = OH, hydroxo)", "note": "ωB97M-V is 0.52 eV from CCSD(T) for this value, so the main value is unsure. The singlet of Pt(OH)2 lies too close to its triplet to be sure of its spin.", "ωB97M-V": 1.34, "PBE0-D3(BJ)": 1.64, "r²SCAN-D4": 1.99, "B2GP-PLYP-D3(BJ)": 2.08, "CCSD(T)": 1.85}], "agreement": {"margin": 0.05, "all methods": {"on_each_member's_sign": {"agree": 4, "disagree": 0}, "on_each_pair's_order": {"agree": 4, "disagree": 0, "too_close_to_tell": 2}}, "PBE0-D3(BJ) against ωB97M-V": {"on_each_member's_sign": {"agree": 4, "disagree": 0}, "on_each_pair's_order": {"agree": 4, "disagree": 0, "too_close_to_tell": 2}, "mean_difference": 0.295, "mean_absolute_difference_as_percent_of_the_mean_size": 30.1, "mean_absolute_difference_in_changes_between_members_as_percent_of_their_mean_size": 9.4}, "r²SCAN-D4 against ωB97M-V": {"on_each_member's_sign": {"agree": 4, "disagree": 0}, "on_each_pair's_order": {"agree": 5, "disagree": 0, "too_close_to_tell": 1}, "mean_difference": 0.602, "mean_absolute_difference_as_percent_of_the_mean_size": 61.5, "mean_absolute_difference_in_changes_between_members_as_percent_of_their_mean_size": 13.5}, "B2GP-PLYP-D3(BJ) against ωB97M-V": {"on_each_member's_sign": {"agree": 4, "disagree": 0}, "on_each_pair's_order": {"agree": 5, "disagree": 0, "too_close_to_tell": 1}, "mean_difference": 0.43, "mean_absolute_difference_as_percent_of_the_mean_size": 43.9, "mean_absolute_difference_in_changes_between_members_as_percent_of_their_mean_size": 80.0}, "CCSD(T) against ωB97M-V": {"on_each_member's_sign": {"agree": 4, "disagree": 0}, "on_each_pair's_order": {"agree": 5, "disagree": 0, "too_close_to_tell": 1}, "mean_difference": 0.297, "mean_absolute_difference_as_percent_of_the_mean_size": 30.4, "mean_absolute_difference_in_changes_between_members_as_percent_of_their_mean_size": 53.5}}}, {"quantity": "the threshold at 0 K of dissociative ionisation, in eV", "methods_and_checks": ["A threshold is the least energy that an electron has to bring for the parts at rest, with no barrier or resonance calculated, and a negative one means that the step gives out energy. Single points in PySCF, in a triple-zeta basis with diffuse functions (quadruple zeta for CCSD(T)), on ωB97X-D3(BJ) structures, with a shared spin–orbit shift and, unless the value is vertical, zero-point energy. A member may never have been made. Each ion has the lowest form that any start reached. Other isomers weren't searched for, and may lie lower. The check that follows covers only the members that are marked as within it. On 16 measured thresholds of dissociative ionisation (of halomethanes, three hydrides and three carbonyls), ωB97M-V is off by a mean of 0.25 eV (2.1%), which passes the limit of 3% that was set beforehand, as do its trends."], "members": [{"member": "e⁻ + PtOF2 → PtF2⁺ + O + 2 e⁻ (X = F)", "ωB97M-V": 13.63, "PBE0-D3(BJ)": 13.78, "r²SCAN-D4": 14.26, "B2GP-PLYP-D3(BJ)": 13.87, "CCSD(T)": 13.97}, {"member": "e⁻ + PtOCl2 → PtCl2⁺ + O + 2 e⁻ (X = Cl)", "note": "The methods disagree on the spin of PtOCl2: the singlet is lower in B2GP-PLYP-D3(BJ), by up to 0.18 eV. The relaxed PtOCl2 is taken as the triplet in every method.", "ωB97M-V": 12.9, "PBE0-D3(BJ)": 12.92, "r²SCAN-D4": 13.38, "B2GP-PLYP-D3(BJ)": 12.99, "CCSD(T)": 13.11}, {"member": "e⁻ + PtOBr2 → PtBr2⁺ + O + 2 e⁻ (X = Br)", "note": "The methods disagree on the spin of PtOBr2: the singlet is lower in B2GP-PLYP-D3(BJ), by up to 0.18 eV. The relaxed PtOBr2 is taken as the triplet in every method. The methods disagree on the spin of PtBr2⁺: the quartet is lower in PBE0-D3(BJ) and r²SCAN-D4, by up to 0.10 eV. The relaxed PtBr2⁺ is taken as the doublet in every method.", "ωB97M-V": 12.49, "PBE0-D3(BJ)": 12.58, "r²SCAN-D4": 13.01, "B2GP-PLYP-D3(BJ)": 12.52, "CCSD(T)": 12.57}, {"member": "e⁻ + PtO(OH)2 → Pt(OH)2⁺ + O + 2 e⁻ (X = OH, hydroxo)", "note": "The quartet of Pt(OH)2⁺ lies too close to its doublet to be sure of its spin.", "ωB97M-V": 12.45, "PBE0-D3(BJ)": 12.55, "r²SCAN-D4": 12.9, "B2GP-PLYP-D3(BJ)": 12.95, "CCSD(T)": 12.78}], "agreement": {"margin": 0.05, "all methods": {"on_each_member's_sign": {"agree": 4, "disagree": 0}, "on_each_pair's_order": {"agree": 4, "disagree": 1, "too_close_to_tell": 1}}, "PBE0-D3(BJ) against ωB97M-V": {"on_each_member's_sign": {"agree": 4, "disagree": 0}, "on_each_pair's_order": {"agree": 5, "disagree": 0, "too_close_to_tell": 1}, "mean_difference": 0.09, "mean_absolute_difference_as_percent_of_the_mean_size": 0.7, "mean_absolute_difference_in_changes_between_members_as_percent_of_their_mean_size": 10.1}, "r²SCAN-D4 against ωB97M-V": {"on_each_member's_sign": {"agree": 4, "disagree": 0}, "on_each_pair's_order": {"agree": 5, "disagree": 0, "too_close_to_tell": 1}, "mean_difference": 0.52, "mean_absolute_difference_as_percent_of_the_mean_size": 4.0, "mean_absolute_difference_in_changes_between_members_as_percent_of_their_mean_size": 14.7}, "B2GP-PLYP-D3(BJ) against ωB97M-V": {"on_each_member's_sign": {"agree": 4, "disagree": 0}, "on_each_pair's_order": {"agree": 4, "disagree": 0, "too_close_to_tell": 2}, "mean_difference": 0.215, "mean_absolute_difference_as_percent_of_the_mean_size": 1.7, "mean_absolute_difference_in_changes_between_members_as_percent_of_their_mean_size": 39.5}, "CCSD(T) against ωB97M-V": {"on_each_member's_sign": {"agree": 4, "disagree": 0}, "on_each_pair's_order": {"agree": 5, "disagree": 0, "too_close_to_tell": 1}, "mean_difference": 0.24, "mean_absolute_difference_as_percent_of_the_mean_size": 1.9, "mean_absolute_difference_in_changes_between_members_as_percent_of_their_mean_size": 22.8}}}, {"quantity": "the threshold at 0 K of dissociative attachment, with the electron on what remains, in eV", "methods_and_checks": ["A threshold is the least energy that an electron has to bring for the parts at rest, with no barrier or resonance calculated, and a negative one means that the step gives out energy. Single points in PySCF, in a triple-zeta basis with diffuse functions (quadruple zeta for CCSD(T)), on ωB97X-D3(BJ) structures, with a shared spin–orbit shift and, unless the value is vertical, zero-point energy. A member may never have been made. Each ion has the lowest form that any start reached. Other isomers weren't searched for, and may lie lower. Thresholds of attachment aren't checked against measurements."], "members": [{"member": "e⁻ + PtOF2 → PtF2⁻ + O (X = F)", "ωB97M-V": -0.91, "PBE0-D3(BJ)": -0.58, "r²SCAN-D4": -0.03, "B2GP-PLYP-D3(BJ)": -0.79, "CCSD(T)": -0.79}, {"member": "e⁻ + PtOCl2 → PtCl2⁻ + O (X = Cl)", "note": "The methods disagree on the spin of PtOCl2: the singlet is lower in B2GP-PLYP-D3(BJ), by up to 0.18 eV. The relaxed PtOCl2 is taken as the triplet in every method.", "ωB97M-V": -1.28, "PBE0-D3(BJ)": -0.89, "r²SCAN-D4": -0.29, "B2GP-PLYP-D3(BJ)": -1.0, "CCSD(T)": -1.1}, {"member": "e⁻ + PtOBr2 → PtBr2⁻ + O (X = Br)", "note": "The methods disagree on the spin of PtOBr2: the singlet is lower in B2GP-PLYP-D3(BJ), by up to 0.18 eV. The relaxed PtOBr2 is taken as the triplet in every method.", "ωB97M-V": -1.29, "PBE0-D3(BJ)": -0.86, "r²SCAN-D4": -0.25, "B2GP-PLYP-D3(BJ)": -0.93, "CCSD(T)": -1.1}, {"member": "e⁻ + PtO(OH)2 → Pt(OH)2⁻ + O (X = OH, hydroxo)", "note": "CCSD(T) is unsure, since its triples move it by 0.68 eV for this value.", "ωB97M-V": 0.37, "PBE0-D3(BJ)": 0.62, "r²SCAN-D4": 1.16, "B2GP-PLYP-D3(BJ)": 0.89, "CCSD(T)": 0.62}], "agreement": {"margin": 0.05, "all methods": {"on_each_member's_sign": {"agree": 3, "disagree": 0, "too_close_to_tell": 1}, "on_each_pair's_order": {"agree": 5, "disagree": 0, "too_close_to_tell": 1}}, "PBE0-D3(BJ) against ωB97M-V": {"on_each_member's_sign": {"agree": 4, "disagree": 0}, "on_each_pair's_order": {"agree": 5, "disagree": 0, "too_close_to_tell": 1}, "mean_difference": 0.35, "mean_absolute_difference_as_percent_of_the_mean_size": 36.4, "mean_absolute_difference_in_changes_between_members_as_percent_of_their_mean_size": 11.2}, "r²SCAN-D4 against ωB97M-V": {"on_each_member's_sign": {"agree": 3, "disagree": 0, "too_close_to_tell": 1}, "on_each_pair's_order": {"agree": 5, "disagree": 0, "too_close_to_tell": 1}, "mean_difference": 0.925, "mean_absolute_difference_as_percent_of_the_mean_size": 96.1, "mean_absolute_difference_in_changes_between_members_as_percent_of_their_mean_size": 16.1}, "B2GP-PLYP-D3(BJ) against ωB97M-V": {"on_each_member's_sign": {"agree": 4, "disagree": 0}, "on_each_pair's_order": {"agree": 5, "disagree": 0, "too_close_to_tell": 1}, "mean_difference": 0.32, "mean_absolute_difference_as_percent_of_the_mean_size": 33.2, "mean_absolute_difference_in_changes_between_members_as_percent_of_their_mean_size": 23.9}, "CCSD(T) against ωB97M-V": {"on_each_member's_sign": {"agree": 4, "disagree": 0}, "on_each_pair's_order": {"agree": 5, "disagree": 0, "too_close_to_tell": 1}, "mean_difference": 0.185, "mean_absolute_difference_as_percent_of_the_mean_size": 19.2, "mean_absolute_difference_in_changes_between_members_as_percent_of_their_mean_size": 7.5}}}]}